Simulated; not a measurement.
{"formula": "Y5Co2Te2", "space_group": "Cmcm", "property": "Bader charges", "method": {"name": "r²SCAN+rVV10, with Bader's analysis of the density", "program": "our DFT code", "known_error": "In our tests on over 100 crystals, our DFT code's and VASP's mean charges of an element differed by 0.01 e in the median, and by about 0.3 e at most, in perchlorates, where our DFT code's match a calculation with all the electrons."}, "notes": ["Sites are numbered by element in the order of the structure's list, and are given only where an element's atoms differ by 0.05 e or more.", "A Bader charge is not an oxidation state: in a salt it's usually smaller, and in an alloy it also counts how the atoms share the space.", "Our own script averages the atoms' charges, and gives any maximum of the density on a bond between two like atoms of a non-metal or metalloid to those atoms.", "Electrons between the atoms, as in an electride, count as an atom's unless the density has a maximum there.", "The values leave out spin–orbit coupling.", "The remaining notes are on the crystal's structure and ground state.", "r²SCAN+rVV10 can give a metal moments that are too large, or that the real one lacks, and can choose the wrong order."], "values": {"mean_charges_e": {"Y": 1.32, "Co": -1.69, "Te": -1.61}, "charges_of_unlike_sites_e": {"Y1": 0.76, "Y2": 1.46, "Y3": 1.46, "Co1": -1.73, "Co2": -1.66}, "mean_basin_volumes_Å3": {"Y": 19.4, "Co": 24.4, "Te": 39.1}}, "structure": {"cell": {"a": 3.956, "b": 15.111, "c": 14.981}, "sites": [["Y", "4c", 0, 0.1037, 0.25], ["Y", "8f", 0, 0.2442, 0.6269], ["Y", "8f", 0, 0.4614, 0.1205], ["Co", "4c", 0, 0.3272, 0.25], ["Co", "4c", 0, 0.9029, 0.25], ["Te", "8f", 0, 0.1168, 0.0389]], "relaxed_in": "r²SCAN+rVV10", "starting_structure": "a calculated one from the Materials Project"}, "ground_state": {"method": "r²SCAN+rVV10", "program": "our DFT code", "energy_above_hull_meV_per_atom": 0, "magnetic_order": "ferrimagnetic"}, "run_times": {"this_property": ["Our DFT code, r²SCAN+rVV10 single point with Bader charges (18 atoms, 300 k-points, spin-polarised): 3.3 min on 16 vCPUs (AMD EPYC)."]}}